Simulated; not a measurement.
{"formula": "Ca2MgAs2", "space_group": "Cmc2_1", "property": "Raman spectrum", "method": {"name": "harmonic modes at Γ, from force constants by displacements in r²SCAN+rVV10, and Born charges and Raman tensors by perturbation theory in r²SCAN, with Placzek's formula for a powder's areas at 532 nm and 300 K, off resonance", "program": "The DFT code, with our own scripts for the modes, their symmetries and their areas", "known_error": "In our tests on 40 insulators, half of 110 measured Raman lines were met within 1.4%, and nine in ten within 7%; the line of largest area was the one that is measured strongest in 8 of 10 crystals (whose spectra we took from memory), and no efficiency was set against a measured one."}, "notes": ["Strongest means of largest area. Widths aren't calculated, and a narrow line may stand taller.", "Only a few kinds of bond are examined in naming a mode's motion, so it may also stretch others.", "The remaining notes are on the crystal's structure and ground state.", "The gap in r²SCAN+rVV10 is typically 20 to 30% too narrow, by our tests."], "caution": "Some of these results are doubtful; see the notes after them.", "values": {"lines_allowed_by_symmetry": 27, "strongest_line_cm-1": 158, "strongest_line_percent_of_area": 16, "strongest_line_efficiency_1e-9_per_cm_per_sr": 290, "total_efficiency_1e-9_per_cm_per_sr": 1800, "lines": [{"frequency_cm-1": 93, "symmetry": "A1", "area_percent_of_strongest": 7, "kinetic_energy_and_motion": "As 77%, Ca 18%"}, {"frequency_cm-1": 103, "symmetry": "B2", "area_percent_of_strongest": 1, "kinetic_energy_and_motion": "As 77%, Ca 17%"}, {"frequency_cm-1": 109, "symmetry": "A2", "area_percent_of_strongest": 17, "kinetic_energy_and_motion": "As 62%, Ca 32%"}, {"frequency_cm-1": 116, "symmetry": "A1", "area_percent_of_strongest": 91, "kinetic_energy_and_motion": "As 50%, Ca 45%"}, {"frequency_cm-1": 117, "symmetry": "B1", "area_percent_of_strongest": 27, "kinetic_energy_and_motion": "As 58%, Ca 41%"}, {"frequency_cm-1": 125, "symmetry": "A1", "area_percent_of_strongest": 42, "kinetic_energy_and_motion": "Ca 55%, As 41%"}, {"frequency_cm-1": 128, "symmetry": "A2", "area_percent_of_strongest": 26, "kinetic_energy_and_motion": "As 95%"}, {"frequency_cm-1": 135, "symmetry": "B2", "area_percent_of_strongest": 7, "kinetic_energy_and_motion": "Ca 71%, As 24%"}, {"frequency_cm-1": 148, "symmetry": "B2", "area_percent_of_strongest": "<1", "kinetic_energy_and_motion": "As 87%"}, {"frequency_cm-1": 155, "symmetry": "A2", "area_percent_of_strongest": "<1", "kinetic_energy_and_motion": "Ca 71%, As 23%"}, {"frequency_cm-1": 158, "symmetry": "A1", "area_percent_of_strongest": 100, "kinetic_energy_and_motion": "As 86%"}, {"frequency_cm-1": 160, "symmetry": "B1", "area_percent_of_strongest": 4, "kinetic_energy_and_motion": "Ca 55%, As 37%"}, {"frequency_cm-1": 167, "symmetry": "A2", "area_percent_of_strongest": 3, "kinetic_energy_and_motion": "Ca 96%"}, {"frequency_cm-1": 168, "symmetry": "B2", "area_percent_of_strongest": 11, "kinetic_energy_and_motion": "As 64%, Ca 23%"}, {"frequency_cm-1": 173, "symmetry": "A1", "area_percent_of_strongest": 96, "kinetic_energy_and_motion": "Ca 75%, As 16%"}, {"frequency_cm-1": 187, "symmetry": "B2", "area_percent_of_strongest": 5, "kinetic_energy_and_motion": "Ca 54%, As 43%"}, {"frequency_cm-1": 190, "symmetry": "A1", "area_percent_of_strongest": 27, "kinetic_energy_and_motion": "Ca 82%, As 17%"}, {"frequency_cm-1": 192, "symmetry": "B1", "area_percent_of_strongest": 11, "kinetic_energy_and_motion": "Ca 69%, As 31%"}, {"frequency_cm-1": 192, "symmetry": "A1", "area_percent_of_strongest": 45, "kinetic_energy_and_motion": "Ca 67%, As 26%"}, {"frequency_cm-1": 196, "symmetry": "B2", "area_percent_of_strongest": 21, "kinetic_energy_and_motion": "Ca 39%, Mg 32%, As 28%"}, {"frequency_cm-1": 220, "symmetry": "A1", "area_percent_of_strongest": 30, "kinetic_energy_and_motion": "Mg 75%, As 19%; stretches Mg–As"}, {"frequency_cm-1": 221, "symmetry": "B2", "area_percent_of_strongest": 7, "kinetic_energy_and_motion": "Ca 91%"}, {"frequency_cm-1": 279, "symmetry": "B2", "area_percent_of_strongest": 2, "kinetic_energy_and_motion": "Ca 50%, Mg 46%; stretches Mg–As"}, {"frequency_cm-1": 292, "symmetry": "B2", "area_percent_of_strongest": 10, "kinetic_energy_and_motion": "Mg 80%; stretches Mg–As"}, {"frequency_cm-1": 306, "symmetry": "A1", "area_percent_of_strongest": 23, "kinetic_energy_and_motion": "Mg 77%; stretches Mg–As"}, {"frequency_cm-1": 313, "symmetry": "A2", "area_percent_of_strongest": 6, "kinetic_energy_and_motion": "Mg 83%, As 16%; stretches Mg–As"}, {"frequency_cm-1": 313, "symmetry": "B1", "area_percent_of_strongest": 1, "kinetic_energy_and_motion": "Mg 82%, As 15%; stretches Mg–As"}], "optical_modes_by_where_symmetry_allows_them": {"Raman": "5A2", "Raman and infrared": "9A1 + 4B1 + 9B2"}, "mean_electronic_permittivity": 7.78}, "structure": {"cell": {"a": 4.284, "b": 16.198, "c": 7.205}, "sites": [["Ca", "4a", 0, 0.0345, 0], ["Ca", "4a", 0, 0.2013, 0.3364], ["Mg", "4a", 0, 0.4022, 0.157], ["As", "4a", 0, 0.1767, 0.7513], ["As", "4a", 0, 0.4383, 0.7918]], "relaxed_in": "r²SCAN+rVV10", "starting_structure": "a calculated one, made by putting other elements into a structure from the Materials Project or the Crystallography Open Database and relaxing it with the learned potential PET-OMat"}, "ground_state": {"method": "r²SCAN+rVV10", "program": "dft", "energy_above_hull_meV_per_atom": 0, "magnetic_order": "none"}, "notes_on_the_results": {"notes": ["The line at 173 cm⁻¹ is 96% as strong as the strongest, so a small error could make them change places.", "In the vibration at 158 cm⁻¹, with the largest move of an atom taken as 0.1 Å, the first-order changes of length include +0.01 to +0.08 Å for Mg–As (2.58 to 2.76 Å long, and changing most at 2.76) and −0.10 to +0.05 Å for Ca–As (2.92 to 3.13 Å long, and changing most at 3.13).", "For the three strongest lines, the sites with at least 15% of the kinetic energy are: As2 (60%) and As1 (27%) in the A1 line at 158 cm⁻¹; Ca1 (40%) and Ca2 (35%) in the A1 line at 173 cm⁻¹; As1 (41%), Ca1 (26%) and Ca2 (20%) in the A1 line at 116 cm⁻¹. An element's sites are numbered in the structure's order.", "With a least direct gap of only 1.84 eV in r²SCAN+rVV10, the Raman strengths are rough, and in our test a gap of 1.2 eV gave ZnO the wrong strongest line. They grow fast as a gap narrows, so any error in the gap shows in them, and a laser of 2.33 eV that is near the real gap, or above it, gives other strengths, by resonance.", "Polar modes are given at their transverse frequencies, with only the Raman area that is scattered within about 15 cm⁻¹ of those. Their longitudinal and oblique waves scatter at other frequencies, up to 334 cm⁻¹, and are left out of the lines, the total and the shares.", "A separate calculation of its harmonic spectrum, by frozen waves, found no imaginary mode at its own wavevectors."]}, "run_times": {"this_property": ["r²SCAN+rVV10 finite-difference Γ-point phonons with their ground state (10 atoms, 60 k-points): 50 s on 16 vCPUs (AMD EPYC).", "r²SCAN DFPT permittivity and Born charges with their ground state (10 atoms, 60 k-points, further k-points of its own for the field's response): 27 s on 16 vCPUs (AMD EPYC).", "r²SCAN DFPT Raman tensors and χ⁽²⁾ with their ground state (10 atoms, 48 k-points, 162-point k-mesh for the density and further k-points of its own for the field's response): 4.1 min on 16 vCPUs (AMD EPYC).", "Together these used 87 vCPU-minutes."]}}